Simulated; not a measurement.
{"formula": "Hf2Ni9Ga", "space_group": "P4/mmm", "property": "magnetic moments under pressure", "method": {"name": "r²SCAN, from cells of slightly less and more volume with the shape and atoms relaxed, at 0 K", "program": "dft", "known_error": "In our tests of r²SCAN on three strongly magnetic metals, the net moment's fall with pressure was within 12% of the measured one in two of them, but three times too small in YFe₂, and in 29 crystals whose d ln m/d ln V was 1 or more, another meta-GGA found no magnetic order in half, and typically differed by a factor of two in the rest."}, "notes": ["The values leave out spin–orbit coupling.", "The remaining notes are on the crystal's structure and ground state.", "r²SCAN can give a metal moments that are too large, or that the real one lacks, and can choose the wrong order."], "caution": "The crystal's structure or ground state is in some doubt; see the notes after the results.", "values": {"log_moment_slope_with_log_volume": 1.62, "hydrostatic_bulk_modulus_GPa": 200}, "structure": {"cell": {"a": 3.661, "c": 10.805}, "sites": [["Hf", "2g", 0, 0, 0.3265], ["Ni", "1c", 0.5, 0.5, 0], ["Ni", "2e", 0, 0.5, 0.5], ["Ni", "2h", 0.5, 0.5, 0.3275], ["Ni", "4i", 0, 0.5, 0.1552], ["Ga", "1a", 0, 0, 0]], "relaxed_in": "r²SCAN", "starting_structure": "a calculated one from the Alexandria database"}, "ground_state": {"method": "r²SCAN", "program": "dft", "energy_above_hull_meV_per_atom": 10, "magnetic_order": "ferromagnetic", "kind_of_order_is_decided_in_this_method": false}, "notes_on_the_results": {"notes": ["With 2% less and more volume (steps of 0.02 in ln V), and the shape and atoms relaxed, in the same magnetic order, the pressure changes by +4.18 and −3.82 GPa, which is a bulk modulus of 200 GPa. Each 1% of volume changes a by 0.33% and c by 0.34%.", "The integral of the spin density's size, which is 0.08 μB per atom, changes by −3.22% when squeezed and by +3.27% when stretched, so d ln m/d ln V is 1.62. The net moment changes by −0.010 and +0.009 μB per formula unit.", "The remaining notes are on the crystal's structure and ground state.", "The magnetic order is undecided, since the lowest states are too close to rank with confidence."]}, "run_times": {"this_property": ["r²SCAN relaxation in a fixed cell, 7 runs (12 atoms, 588 k-points, spin-polarised): from 11 s (1 step) to 51 s (3 steps) on 16 vCPUs, summing to 2.7 min."]}}